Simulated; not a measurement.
{"formula": "AuInSe2", "space_group": "I-42m", "property": "electronic permittivity and Born charges", "method": {"name": "HSE06 perturbation theory, with the ions held, on the structure from r²SCAN+rVV10", "program": "dft", "known_error": "In our tests of HSE06 on 19 crystals without moments, the electronic permittivity was typically 2% from the measured one, and at worst 35% too low."}, "notes": ["The indices and the reflectance, at normal incidence, hold well below the gap and above the vibrations, and the polarisability is by Clausius and Mossotti's relation. A single permittivity is a mean over directions, and the single index and the reflectance follow from the mean electronic permittivity. The principal indices are listed lowest first, and the birefringence is their spread.", "Tensors have x along a and y in the plane of a and b, and a Born tensor is that of the atom at its site's listed position, with a row for each direction of the field.", "The structure's stability wasn't tested in HSE06.", "The values leave out spin–orbit coupling.", "The remaining notes are on the crystal's structure and ground state.", "The gap in r²SCAN+rVV10 is typically 20 to 30% too narrow, by our tests.", "With spin–orbit coupling a gap in r²SCAN+rVV10 is usually too narrow, so it needn't be nearer the real one than the gap without."], "structure": {"cell": {"a": 5.805, "c": 13.158}, "sites": [["Au", "4e", 0, 0, 0.1083], ["In", "4d", 0, 0.5, 0.25], ["Se", "8i", 0.2061, 0.2061, 0.3745]], "relaxed_in": "r²SCAN+rVV10", "starting_structure": "a calculated one from the Open Quantum Materials Database"}, "values": {"electronic_permittivity": 6.6, "refractive_index": 2.57, "principal_refractive_indices": [2.474, 2.616, 2.616], "birefringence": 0.142, "reflectance_below_the_gap": 0.193, "electronic_polarisability_Å3_per_formula_unit": 17.2, "electronic_permittivity_tensor": [[6.85, 0, 0], [0, 6.85, 0], [0, 0, 6.12]], "born_charges_e": [{"site": "Au", "mean": 0.37, "tensor": [[0.35, -0.54, 0], [-0.54, 0.35, 0], [0, 0, 0.39]]}, {"site": "In", "mean": 2.74, "tensor": [[3.09, -0.6, 0], [0.6, 3.09, 0], [0, 0, 2.03]]}, {"site": "Se", "mean": -1.55, "tensor": [[-1.72, 0.57, -0.23], [0.57, -1.72, -0.23], [-0.1, -0.1, -1.21]]}]}, "ground_state": {"method": "r²SCAN+rVV10", "program": "dft", "energy_above_hull_meV_per_atom": 16, "magnetic_order": "none"}, "run_times": {"this_property": ["HSE06 single point (8 atoms, 3×3×3 k-mesh): 13 s on 16 vCPUs (AMD EPYC).", "HSE06 DFPT permittivity and Born charges with their ground state (8 atoms, 3×3×3 k-mesh, further k-points of its own for the field's response): 83 s on 16 vCPUs (AMD EPYC).", "Together these used 26 vCPU-minutes."]}}